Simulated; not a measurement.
{"formula": "Sr2B5O9(OH)·H2O", "space_group": "P1", "property": "relaxed structure and formation energy", "method": {"name": "r²SCAN", "program": "dft", "known_error": "On oxides and halides in our tests, it missed measured formation enthalpies by 0.07 eV per atom and volumes by 1% on average. Its competing phases and elements may have used any of our builds. Put on one zero, their energies agreed within 0.13 meV per atom in nine of ten, but about one magnetic run in fifty ended in another state."}, "notes": ["The hull is built from a list of measured and predicted phases of these elements, in the same method. Most of those were relaxed by a learned potential and then loosely by DFT, which in a few left the potential's cell as it was.", "A label such as Sr1 counts that element's sites, in the structure's order.", "The gap in r²SCAN is typically 20 to 30% too narrow, by our tests."], "values": {"formation_energy_eV_per_atom": -2.51, "energy_above_hull_meV_per_atom": 0, "cohesive_energy_eV_per_atom": 5.98, "band_gap_eV": 5.75, "gap_is_direct": false, "least_direct_gap_eV": 5.79, "density_g_per_cm3": 3.23, "volume_Å3_per_atom": 9.99, "magnetic_order": "none", "dimensions_of_bonding": 3, "is_polar": true, "nearest_neighbours_Å": {"H–O": 0.96, "B–O": 1.36, "Sr–O": 2.5}, "neighbours": {"Sr1": "10 O at 2.58 to 3.08 Å", "Sr2 and Sr4": "8 O at 2.50 to 2.85 Å [more O from 3.26 Å]", "Sr3": "9 O at 2.52 to 2.96 Å", "H1 and H4": "1 O at 0.96 Å, facing 1 O at 2.55 to 2.71 Å (O–H···O 118 to 148°)", "H2 and H3": "1 O at 0.97 Å, facing 1 O at 2.29 to 2.38 Å (O–H···O 145 to 160°)", "H5 and H6": "2 O (1 at 1.07 to 1.08 and 1 at 1.39 Å) (172 to 176° apart)", "B1, B2, B5, B6, B7 and B8": "4 O at 1.44 to 1.52 Å", "B3, B4, B9 and B10": "3 O at 1.36 to 1.37 Å", "O1": "2 H at 0.96 and 1.39 Å (108° apart) and 3 Sr (1 at 2.51, 1 at 2.57 and 1 at 3.08 Å, the nearest two 104° apart)", "O2, O4, O6, O8, O12, O13, O16, O17, O18 and O19": "2 B at 1.36 to 1.52 Å (118 to 132° apart) and 1 Sr at 2.50 to 2.69 Å", "O3, O7, O9, O10, O11, O14 and O15": "2 B at 1.37 to 1.51 Å (117 to 130° apart) and 2 Sr at 2.60 to 2.96 Å", "O5": "2 B at 1.46 and 1.47 Å (118° apart) and 2 Sr at 2.57 and 2.61 Å", "O20 and O22": "2 H at 0.97 to 1.08 Å (107° apart) and 2 Sr at 2.52 to 2.64 Å (Sr–O–Sr 104 to 107°)", "O21": "2 H at 0.96 and 1.39 Å (107° apart) and 2 Sr at 2.52 Å (Sr–O–Sr 109°)"}, "shortest_distances_of_other_pairs_Å": {"Sr–B": 3.01, "Sr–Sr": 3.99}, "lowest_mixture_of_other_formulas": [{"formula": "Sr2B5O9(OH)", "space_group": "P2_1/c", "share_of_atoms": 0.429, "formation_energy_eV_per_atom": -2.747, "structure_is_from": "the Materials Project"}, {"formula": "SrB3O4(OH)3", "space_group": "P2_1/c", "share_of_atoms": 0.333, "formation_energy_eV_per_atom": -2.289, "structure_is_by_analogy": true}, {"formula": "SrB2O3(OH)2", "space_group": "P2/c", "share_of_atoms": 0.238, "formation_energy_eV_per_atom": -2.378, "structure_is_by_analogy": true}], "energy_above_that_mixture_meV_per_atom": -3}, "measured": ["Measured at an unlisted temperature: a = 6.499 Å, b = 6.506 Å, c = 11.318 Å, α = 88.46°, β = 86.02° and γ = 61.35° (Zhang et al., Journal of Materials Chemistry C, 2013; COD 7233600). The relaxed volume is 0.2% larger. In the measured cell, the relaxed fractional coordinates put every atom but H within 0.08 Å of its measured place, and every H within 0.78 Å. A measured place of H is often rough, above all where it was found with X-rays, which hardly see H and put it too near the atom that it is bonded to.", "Measured: volume 9.97 Å³/atom (296 K, diffraction)."], "structure": {"cell": {"a": 6.495, "b": 6.512, "c": 11.329, "alpha": 88.33, "beta": 86.12, "gamma": 61.37}, "sites": [["Sr", "1a", 0, 0, 0], ["Sr", "1a", 0.0033, 0.813, 0.4759], ["Sr", "1a", 0.4132, 0.9532, 0.6879], ["Sr", "1a", 0.4126, 0.4544, 0.1946], ["H", "1a", 0.925, 0.6468, 0.7259], ["H", "1a", 0.9633, 0.2597, 0.2273], ["H", "1a", 0.8685, 0.2076, 0.7617], ["H", "1a", 0.8976, 0.7481, 0.2353], ["H", "1a", 0.9232, 0.9395, 0.7349], ["H", "1a", 0.9198, 1.0316, 0.233], ["B", "1a", 0.3119, 0.3432, 0.9563], ["B", "1a", 0.353, 0.1617, 0.4163], ["B", "1a", 0.4028, 0.4138, 0.7477], ["B", "1a", 0.4158, 0.9181, 0.2393], ["B", "1a", 0.4949, 0.6029, 0.9089], ["B", "1a", 0.493, 0.4109, 0.5218], ["B", "1a", 0.5301, 0.9153, 0.0144], ["B", "1a", 0.5754, 0.7247, 0.4329], ["B", "1a", 0.8715, 0.5236, 0.9949], ["B", "1a", 0.9055, 0.3313, 0.4746], ["O", "1a", 0.0163, 0.7919, 0.2487], ["O", "1a", 0.0963, 0.3571, 0.0148], ["O", "1a", 0.1381, 0.1691, 0.4789], ["O", "1a", 0.3097, 0.3139, 0.8276], ["O", "1a", 0.3185, 0.5623, 0.9772], ["O", "1a", 0.3363, 0.1367, 0.2852], ["O", "1a", 0.3727, 0.372, 0.4266], ["O", "1a", 0.3987, 0.3584, 0.6333], ["O", "1a", 0.4004, 0.881, 0.1228], ["O", "1a", 0.4413, 0.8475, 0.9156], ["O", "1a", 0.441, 0.6571, 0.5192], ["O", "1a", 0.497, 0.5499, 0.7811], ["O", "1a", 0.5033, 0.7252, 0.3109], ["O", "1a", 0.5109, 0.1457, 0.0079], ["O", "1a", 0.5511, 0.9525, 0.4603], ["O", "1a", 0.7306, 0.4449, 0.9512], ["O", "1a", 0.7499, 0.2541, 0.5118], ["O", "1a", 0.7867, 0.7529, 0.0234], ["O", "1a", 0.8305, 0.5535, 0.4344], ["O", "1a", 0.8507, 0.2111, 0.2076], ["O", "1a", 0.8512, 0.7934, 0.6846], ["O", "1a", 0.9887, 0.0471, 0.7706]], "relaxed_in": "r²SCAN", "before_relaxation": {"source": "a measured one from the Crystallography Open Database", "space_group": "P1", "cell": {"a": 6.499, "b": 6.506, "c": 11.318, "alpha": 88.46, "beta": 86.02, "gamma": 61.35}, "sites": [["Sr", "1a", 0, 0, 0], ["Sr", "1a", 0.0092, 0.8092, 0.481], ["Sr", "1a", 0.412, 0.951, 0.6941], ["Sr", "1a", 0.4227, 0.4481, 0.1993], ["H", "1a", 0.8281, 0.7048, 0.7523], ["H", "1a", 0.8504, 0.2885, 0.2698], ["H", "1a", 0.8664, 0.1679, 0.7758], ["H", "1a", 0.8879, 0.7664, 0.2724], ["H", "1a", 0.927, 0.906, 0.7315], ["H", "1a", 0.9392, 0.9872, 0.233], ["B", "1a", 0.3144, 0.3408, 0.962], ["B", "1a", 0.359, 0.1572, 0.4226], ["B", "1a", 0.4096, 0.4096, 0.7542], ["B", "1a", 0.4232, 0.9166, 0.2458], ["B", "1a", 0.495, 0.6002, 0.9153], ["B", "1a", 0.4994, 0.4054, 0.528], ["B", "1a", 0.5341, 0.9128, 0.0215], ["B", "1a", 0.5784, 0.7221, 0.4393], ["B", "1a", 0.8755, 0.5205, 0.9993], ["B", "1a", 0.9083, 0.3291, 0.4801], ["O", "1a", 0.0218, 0.7794, 0.2562], ["O", "1a", 0.1011, 0.3511, 0.0184], ["O", "1a", 0.1437, 0.165, 0.483], ["O", "1a", 0.3177, 0.3082, 0.8325], ["O", "1a", 0.3187, 0.5618, 0.9828], ["O", "1a", 0.3479, 0.1305, 0.2908], ["O", "1a", 0.3758, 0.3707, 0.4331], ["O", "1a", 0.4079, 0.3507, 0.6392], ["O", "1a", 0.4111, 0.8727, 0.129], ["O", "1a", 0.4416, 0.8472, 0.9214], ["O", "1a", 0.4453, 0.6542, 0.5268], ["O", "1a", 0.4992, 0.5485, 0.7869], ["O", "1a", 0.5051, 0.723, 0.3185], ["O", "1a", 0.5124, 0.144, 0.0148], ["O", "1a", 0.5552, 0.9492, 0.468], ["O", "1a", 0.7313, 0.444, 0.9577], ["O", "1a", 0.7552, 0.2494, 0.5163], ["O", "1a", 0.7905, 0.7518, 0.0262], ["O", "1a", 0.8357, 0.5509, 0.4406], ["O", "1a", 0.855, 0.1972, 0.2093], ["O", "1a", 0.858, 0.781, 0.6906], ["O", "1a", 0.9962, 0.0351, 0.7723]]}}, "notes_on_the_results": {"notes": ["DFT reaches this structure both by itself and after a learned potential has taken the relaxation's first steps. No distortion of lower symmetry was looked for, except any that an order of spins or orbitals brings, so the crystal may be unstable against one.", "Through its 8 to 10 O, each Sr shares a face with 0 to 1 Sr, edges with 2 to 3 Sr and 3 to 4 B, and corners with 0 to 1 Sr and 6 B. Through its 3 to 4 O, each B shares edges with 1 to 2 Sr, and corners with 1 to 4 Sr and 3 to 4 B (B–O–B 117 to 132°).", "The formation energy is relative to fcc Sr (ferromagnetic in r²SCAN, unlike the real metal; the moments lower that metal by about 8 meV per Sr atom), H₂ molecules, α-rhombohedral B and O₂ molecules.", "Another structure of this formula, a measured one (COD 7219903) in space group C2, lies 4 meV per atom below the crystal, which counts as a tie, and has nearly the same volume.", "The relaxed crystal is itself among the listed phases, one from the Materials Project, and the Materials Project or the COD lists a sample in its space group.", "No moments survive from a start with parallel spins.", "The band gap is indirect, from the zone-boundary point k = (0.5, 0, 0) to Γ. The least direct gap lies at Γ. Here k is in the reciprocal axes of the conventional cell."]}, "run_times": {"relaxation_and_ground_state": ["The learned potential PET-MAD, first guess at the structure, which DFT may not use (42 atoms): 53 s on 4 vCPUs (AMD EPYC).", "r²SCAN single point, 3 runs (42 atoms): from 20 s (24 k-points, spin-polarised) to 33 s (108 k-points) on 16 vCPUs (AMD EPYC), summing to 74 s.", "r²SCAN relaxation, 2 runs (42 atoms): 22 s (18 k-points, 9 steps) and 23 s (24 k-points, 7 steps) on 16 vCPUs (AMD EPYC).", "r²SCAN single point with band energies, 2 runs (42 atoms, 24 k-points): 22 s (bands at 37 k-points) and 46 s (bands at 133 k-points) on 16 vCPUs (AMD EPYC).", "Together these used 53 vCPU-minutes."]}}